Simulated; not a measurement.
{"formula": "KPbRhBr6", "space_group": "P-31c", "property": "Bader charges", "method": {"name": "r²SCAN+rVV10, with Bader's analysis of the density", "program": "our DFT code", "known_error": "In our tests on over 100 crystals, our DFT code's and VASP's mean charges of an element differed by 0.01 e in the median, and by about 0.3 e at most, in perchlorates, where our DFT code's match a calculation with all the electrons."}, "notes": ["A Bader charge is not an oxidation state: in a salt it's usually smaller, and in an alloy it also counts how the atoms share the space.", "Our own script averages the atoms' charges, and gives any maximum of the density on a bond between two like atoms of a non-metal or metalloid to those atoms.", "The values leave out spin–orbit coupling.", "The remaining notes are on the crystal's structure and ground state.", "In our tests on compounds of Rh, Ir, Pd, Pt or Au with oxygen or a halogen, the gap in r²SCAN+rVV10 was typically 30 to 50% narrower than HSE06's, which may itself be too wide."], "structure": {"cell": {"a": 7.323, "c": 12.723}, "sites": [["K", "2b", 0, 0, 0], ["Pb", "2c", "1/3", "2/3", 0.25], ["Rh", "2d", "2/3", "1/3", 0.25], ["Br", "12i", 0.0545, 0.3957, 0.6336]], "relaxed_in": "r²SCAN+rVV10", "starting_structure": "a calculated one from the Alexandria database"}, "values": {"mean_charges_e": {"K": 0.85, "Pb": 1.2, "Rh": 0.76, "Br": -0.47}, "mean_basin_volumes_Å3": {"K": 21.9, "Pb": 26.4, "Rh": 14.6, "Br": 38.0}}, "ground_state": {"method": "r²SCAN+rVV10", "program": "our DFT code", "energy_above_hull_meV_per_atom": 77, "magnetic_order": "none"}, "run_times": {"this_property": ["Our DFT code, r²SCAN+rVV10 single point with Bader charges (18 atoms, 75 k-points): 15 s on 16 vCPUs (Intel Xeon)."]}}